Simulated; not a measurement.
{"formula": "CaLa2YIr", "space_group": "P4/mmm", "property": "Bader charges", "method": {"name": "r²SCAN, with Bader's analysis of the density", "program": "our DFT code", "known_error": "In our tests on over 100 crystals, our DFT code's and VASP's mean charges of an element differed by 0.01 e in the median, and by about 0.3 e at most, in perchlorates, where our DFT code's match a calculation with all the electrons."}, "notes": ["A Bader charge is not an oxidation state: in a salt it's usually smaller, and in an alloy it also counts how the atoms share the space.", "Our own script averages the atoms' charges, and gives any maximum of the density on a bond between two like atoms of a non-metal or metalloid to those atoms.", "Electrons between the atoms, as in an electride, count as an atom's unless the density has a maximum there.", "The values leave out spin–orbit coupling."], "structure": {"cell": {"a": 5.656, "c": 5.658}, "sites": [["Ca", "1a", 0, 0, 0], ["La", "2e", 0, 0.5, 0.5], ["Y", "1c", 0.5, 0.5, 0], ["Ir", "1d", 0.5, 0.5, 0.5]], "relaxed_in": "r²SCAN", "starting_structure": "a calculated one from the Alexandria database"}, "values": {"mean_charges_e": {"Ca": 0.72, "La": 0.73, "Y": 0.61, "Ir": -2.79}, "mean_basin_volumes_Å3": {"Ca": 28.3, "La": 36.3, "Y": 36.8, "Ir": 43.4}}, "ground_state": {"method": "r²SCAN", "program": "our DFT code", "energy_above_hull_meV_per_atom": 77, "magnetic_order": "none"}, "run_times": {"this_property": ["Our DFT code, r²SCAN single point with Bader charges (5 atoms, 490 k-points): 22 s on 4 vCPUs (Intel Xeon)."]}}